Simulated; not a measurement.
{"formula": "C15H18O2S", "space_group": "P2_1", "property": "Bader charges", "method": {"name": "r²SCAN+rVV10, with Bader's analysis of the density", "program": "our DFT code", "known_error": "In our tests on over 100 crystals, our DFT code's and VASP's mean charges of an element differed by 0.01 e in the median, and by about 0.3 e at most, in perchlorates, where our DFT code's match a calculation with all the electrons."}, "notes": ["Sites are numbered by element in the order of the structure's list, and are given only where an element's atoms differ by 0.05 e or more.", "A Bader charge is not an oxidation state: in a salt it's usually smaller, and in an alloy it also counts how the atoms share the space.", "Our own script averages the atoms' charges, and gives any maximum of the density on a bond between two like atoms of a non-metal or metalloid to those atoms.", "The remaining notes are on the crystal's structure and ground state.", "In a crystal of molecules, the gap in r²SCAN+rVV10 was typically 35 to 45% narrower than by G₀W₀ in our tests."], "values": {"mean_charges_e": {"C": 0.05, "H": 0.08, "O": -1.15, "S": 0.11}, "charges_of_unlike_sites_e": {"C1": 0.0, "C2": -0.01, "C3": 0.52, "C4": 0.51, "C5": -0.21, "C6": -0.02, "C7": -0.04, "C8": -0.19, "C9": -0.05, "C10": 0.0, "C11": -0.03, "C12": -0.05, "C13": 0.52, "C14": -0.06, "C15": -0.08, "H1": 0.06, "H2": 0.61, "H3": 0.02, "H4": 0.08, "H5": 0.02, "H6": 0.02, "H7": 0.06, "H8": 0.04, "H9": 0.08, "H10": 0.01, "H11": 0.06, "H12": 0.04, "H13": 0.05, "H14": 0.02, "H15": 0.02, "H16": 0.07, "H17": 0.06, "H18": 0.05, "O1": -1.18, "O2": -1.12}, "mean_basin_volumes_Å3": {"C": 10.0, "H": 6.5, "O": 15.3, "S": 25.5}}, "structure": {"cell": {"a": 7.501, "b": 5.207, "c": 17.246, "beta": 97.36}, "sites": [["C", "2a", 0.0021, 0, 0.1498], ["C", "2a", 0.0307, 0.7083, 0.2651], ["C", "2a", 0.0885, 0.3945, 0.7822], ["C", "2a", 0.1243, 0.6688, 0.9042], ["C", "2a", 0.1582, 0.7708, 0.3231], ["C", "2a", 0.1642, 0.8685, 0.4929], ["C", "2a", 0.1925, 0.862, 0.5742], ["C", "2a", 0.2404, 0.0656, 0.4533], ["C", "2a", 0.291, 0.054, 0.6163], ["C", "2a", 0.301, 0.5289, 0.9274], ["C", "2a", 0.3402, 0.2581, 0.4951], ["C", "2a", 0.3629, 0.2533, 0.5763], ["C", "2a", 0.3759, 0.4298, 0.8546], ["C", "2a", 0.4036, 0.5706, 0.1521], ["C", "2a", 0.4489, 0.7958, 0.1244], ["H", "2a", 0.0148, 0.5075, 0.2484], ["H", "2a", 0.0088, 0.5857, 0.9962], ["H", "2a", 0.0447, 0.8374, 0.1164], ["H", "2a", 0.0824, 0.722, 0.4611], ["H", "2a", 0.1203, 0.5557, 0.7447], ["H", "2a", 0.1234, 0.1055, 0.1729], ["H", "2a", 0.1337, 0.7072, 0.6043], ["H", "2a", 0.1515, 0.8481, 0.8745], ["H", "2a", 0.2434, 0.6253, 0.3539], ["H", "2a", 0.2794, 0.3654, 0.9652], ["H", "2a", 0.3095, 0.0517, 0.6797], ["H", "2a", 0.2737, 0.4851, 0.1327], ["H", "2a", 0.3544, 0.8981, 0.0822], ["H", "2a", 0.3986, 0.6571, 0.9601], ["H", "2a", 0.3979, 0.5969, 0.8175], ["H", "2a", 0.4018, 0.4096, 0.4646], ["H", "2a", 0.4391, 0.4051, 0.6084], ["H", "2a", 0.5059, 0.9674, 0.8048], ["O", "2a", 0.0419, 0.7441, 0.9712], ["O", "2a", 0.251, 0.2631, 0.8106], ["S", "2a", 0.2103, 0.0878, 0.3501]], "relaxed_in": "r²SCAN+rVV10", "starting_structure": "a measured one from the Crystallography Open Database"}, "ground_state": {"method": "r²SCAN+rVV10", "program": "our DFT code", "energy_above_hull_meV_per_atom": 187, "magnetic_order": "none"}, "notes_on_the_results": {"notes": ["The basins leave out 3% of the cell, where the density is under 0.001 electrons per bohr³."]}, "run_times": {"this_property": ["Our DFT code, r²SCAN+rVV10 single point with Bader charges (72 atoms, 60 k-points): 39 s on 16 vCPUs (AMD EPYC)."]}}